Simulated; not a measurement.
{"formula": "RbWO(P2O7)", "space_group": "P2_1/c", "property": "effective masses", "method": {"name": "r²SCAN+U without spin–orbit coupling or phonons, as the bare bands' conductivity masses, averaged over each edge's carriers at 300 K", "program": "The DFT code and BoltzTraP2 26.3.1"}, "notes": ["A carrier's mass is the harmonic mean over directions.", "The distance to the next band is the least at one k-point, among the states within 0.1 eV of the edge.", "A density-of-states mass is that of one band with both spins which would hold as many carriers.", "Spin–orbit coupling on its heavy atoms can change the masses markedly.", "The moments are held in their order, which a real crystal may have lost at 300 K. Another order, even of nearly the same energy, can halve or double a heavy mass.", "Values are capped at 50 mₑ. A heavier mass is only rough, and the interpolation's noise can make it far too light.", "These masses can depend strongly on the U, and with the same U two codes differed by a quarter in one of our tests. Real carriers in such a crystal may hop as small polarons, which are left out.", "Coordinates of k are in the reciprocal axes of the conventional cell.", "The remaining notes are on the crystal's structure and ground state.", "The gap in r²SCAN+U may be too narrow, but a U on Mo or W can also open a gap in a crystal that is really a metal.", "The magnetic orders were compared without spin–orbit coupling, which is strong on W, and can change which is lowest.", "r²SCAN+U can choose the wrong magnetic order, or give one to a crystal that really has none.", "A U can give moments to a compound with one d electron that really has none, as it does the metal SrVO₃, and VO₂, whose ions really pair."], "caution": "Some of these results are doubtful; see the notes after them.", "values": {"electron_mass_mₑ": 12, "electron_masses_by_direction_mₑ": {"at 16° from a": 6.5, "along b": 18, "at 16° from the normal to the ab plane": 23}, "electron_density_of_states_mass_mₑ": 5.2, "effective_density_of_conduction_states_at_300_K_per_cm3": 3e+20, "conduction_bottom_at": "Γ", "distance_to_the_next_conduction_band_of_its_spin_eV": 0.0, "distance_to_the_conduction_bottom_of_the_other_spin_eV": 0.44, "hole_mass_mₑ": 5.3, "hole_masses_by_direction_mₑ": {"along a": 1.8, "along b": "over 50", "normal to the ab plane": "over 50"}, "hole_density_of_states_mass_mₑ": 6.9, "effective_density_of_valence_states_at_300_K_per_cm3": 4.5e+20, "valence_top_at": "zone-boundary point k = (0.5, 0, 0)", "distance_to_the_next_valence_band_of_its_spin_eV": 0.0, "distance_to_the_valence_top_of_the_other_spin_eV": 1.91}, "structure": {"cell": {"a": 5.105, "b": 11.981, "c": 12.77, "beta": 112.93}, "sites": [["Rb", "4e", 0.2041, 0.1229, 0.4646], ["W", "4e", 0.4142, 0.1059, 0.174], ["P", "4e", 0.1023, 0.7064, 0.8336], ["P", "4e", 0.1189, 0.0721, 0.8744], ["O", "4e", 0.0625, 0.2012, 0.1363], ["O", "4e", 0.0838, 0.1833, 0.8002], ["O", "4e", 0.1421, 0.6031, 0.9018], ["O", "4e", 0.1796, 0.5366, 0.639], ["O", "4e", 0.252, 0.5158, 0.3255], ["O", "4e", 0.2993, 0.1098, 0.9929], ["O", "4e", 0.3863, 0.7483, 0.3359], ["O", "4e", 0.4832, 0.6023, 0.1819]], "relaxed_in": "r²SCAN+U (U = 3 eV on W)", "starting_structure": "a calculated one from the Materials Project"}, "ground_state": {"method": "r²SCAN+U", "program": "dft", "energy_above_hull_meV_per_atom": 0, "magnetic_order": "ferromagnetic", "kind_of_order_is_decided_in_this_method": false}, "notes_on_the_results": {"notes": ["Holes, whose edge lies at the zone-boundary point k = (0.5, 0, 0): 1.81 mₑ along a, 160 along b and 230 normal to the ab plane, with a harmonic mean of 5.33. Their density-of-states mass, that of one band with both spins which would hold as many carriers as all their valleys do, is 6.89 mₑ. At the edge's own wavevector, the next band of its spin lies 0.02 eV lower. Among the states within 0.1 eV of the edge, that vertical distance falls to zero. The other spin's edge lies about 1.91 eV lower.", "HSE06 puts the conduction bottom in the other spin, so the electrons' masses may differ from these.", "The remaining notes are on the crystal's structure and ground state.", "The magnetic order is undecided, since the lowest states are too close to rank with confidence.", "The gap depends on the order: in r²SCAN+U and on the same k-points, another state, with opposed spins and no net moment, has a gap that is 0.27 eV wider."], "on_the_method": {"known_error": "We have no test on magnets or on bands as narrow as its electrons' and holes', whose masses depend strongly on the functional and the U, and whose real carriers often hop as small polarons."}}, "run_times": {"this_property": ["r²SCAN+U single point with band energies, 6 runs (48 atoms, 72 k-points, spin-polarised): from 62 s (bands at 1 k-point) to 5.2 min (bands at 320 k-points) on 16 vCPUs (AMD EPYC), summing to 15 min.", "BoltzTraP2, band interpolation and Boltzmann transport (48 atoms, 16 bands, 184 irreducible k-points): 3 s on 4 vCPUs (AMD EPYC).", "Together these used 3.9 vCPU-hours."]}}